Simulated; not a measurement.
{"formula": "Rb2BaPbSb2", "space_group": "Pmc2_1", "property": "orbital make-up of the electronic states", "method": {"name": "r²SCAN+rVV10, with Löwdin's projections of the states", "program": "our DFT code", "known_error": "In our tests on 61 crystals, our DFT code and VASP agreed within 0.05 eV on a centre and 1 point on a share nine times in ten, but another choice of orbitals often changes a share by 10 to 60% of itself, and typically moves a centre by 0.1 eV, or by 0.3 for an early metal's d and 0.7 for a metal's p."}, "notes": ["Our DFT code projects the states on free atoms' orbitals, made orthogonal by Löwdin's method, and our own script averages over energy, so counts and shares are approximate.", "A shell's centre is the mean energy of the middle 80% of its filled states, over all its element's atoms, and its marks are the means around their 10% and 90% points. Its count includes its share of the bonds, so a formally empty shell has one too.", "Energies are from the valence-band top, and states are counted down to −17 eV. A shell may have gaps between its marks, so its centre is a mean and needn't be a level. Weight in a distant band can pull a mark far out, and the centre too.", "The shares of the highest filled and the lowest empty state are means over any states that are degenerate with them. Those within 0.3 eV can differ, since a flatter band nearby can outweigh that state.", "The rest of the states lies in shells that aren't named, such as most elements' outer s, or in no orbital, as between the atoms. Most metals' empty p shells aren't projected on, so their neighbours' counts and shares take in part of that weight.", "The empty d shell of Ba is projected on for the shares, and not for the counts.", "The d shell of Ba is wide enough to take in part of the neighbours' states, so its weight in the filled states can be too high.", "These states are calculated without spin–orbit coupling, which would split Ba 5p, Pb 6p, Rb 4p and Sb 5p, and could mix or swap the make-up of the band edges.", "The remaining notes are on the crystal's structure and ground state.", "The ground state's two gaps alone don't show whether spin–orbit coupling has inverted the bands.", "Without spin–orbit coupling, the gap in r²SCAN+rVV10 of a compound of Pb, Bi or Po can be far wider than the real one, as it is in PbTe and Bi₂Te₃.", "With spin–orbit coupling a gap in r²SCAN+rVV10 is usually too narrow, unless the bands are inverted, so it needn't be nearer the real one than the gap without."], "structure": {"cell": {"a": 4.864, "b": 10.181, "c": 9.743}, "sites": [["Rb", "2a", 0, 0.1922, 0], ["Rb", "2b", 0.5, 0.0847, 0.3184], ["Ba", "2a", 0, 0.439, 0.4212], ["Pb", "2b", 0.5, 0.2934, 0.7351], ["Sb", "2a", 0, 0.1507, 0.6006], ["Sb", "2b", 0.5, 0.4271, 0.1436]], "relaxed_in": "r²SCAN+rVV10", "starting_structure": "a calculated one from the Alexandria database"}, "values": {"filled_shells": {"Rb 4p": {"electrons_per_atom": 6.0, "centre_eV": -12.6, "lower_mark_eV": -12.8, "upper_mark_eV": -12.5}, "Ba 5p": {"electrons_per_atom": 6.0, "centre_eV": -13.66, "lower_mark_eV": -13.8, "upper_mark_eV": -13.4}, "Pb 6s": {"electrons_per_atom": 1.8, "centre_eV": -8.42, "lower_mark_eV": -9.9, "upper_mark_eV": -4.5}, "Pb 6p": {"electrons_per_atom": 2.5, "centre_eV": null, "lower_mark_eV": null, "upper_mark_eV": -1.1}, "Sb 5s": {"electrons_per_atom": 1.7, "centre_eV": -8.29, "lower_mark_eV": -9.8, "upper_mark_eV": -6.6}, "Sb 5p": {"electrons_per_atom": 4.3, "centre_eV": -1.43, "lower_mark_eV": -3.3, "upper_mark_eV": -0.5}}, "shares_within_0.3_eV_of_the_valence_band_top_percent": {"Sb 5p": 70, "Pb 6p": 10, "Ba 5d": 7, "Pb 6s": 6, "Sb 5s": 1, "the rest": 7}, "shares_within_0.3_eV_of_the_conduction_band_bottom_percent": {"Pb 6p": 45, "Sb 5p": 14, "Ba 5d": 11, "Sb 5s": 6, "Pb 6s": 4, "the rest": 20}, "shares_of_the_highest_filled_state_percent": {"Sb 5p": 66, "Pb 6p": 14, "Pb 6s": 8, "Ba 5d": 5, "Sb 5s": 1, "the rest": 6}, "shares_of_the_lowest_empty_state_percent": {"Pb 6p": 54, "Sb 5p": 9, "Ba 5d": 8, "Sb 5s": 7, "Pb 6s": 4, "the rest": 19}}, "ground_state": {"method": "r²SCAN+rVV10", "program": "our DFT code", "energy_above_hull_meV_per_atom": 0, "magnetic_order": "none"}, "notes_on_the_results": {"notes": ["Part of Pb 6p lies far down, among the s bands, which pull its lower mark down to −7.3 eV, and can pull its centre too, which comes out at −2.44 eV, so neither is given as a value.", "The highest energy at which Rb 4p holds most of the states is −12.43 eV, and the next band begins 2.25 eV above that. The highest energy at which Ba 5p holds most of the states is −13.48 eV, and the next band begins 0.60 eV above that."]}, "run_times": {"this_property": ["Our DFT code, r²SCAN+rVV10 single point with density of states, 2 runs (12 atoms, 54 k-points, 432-point k-mesh for the density of states): 1.9 to 2.9 min each on 16 vCPUs.", "Of these, the runs added for the analysis of the shells (methods run: r²SCAN+rVV10) used 30 vCPU-minutes.", "Of these, the runs added for the analysis of the band edges (methods run: r²SCAN+rVV10) used 47 vCPU-minutes.", "A calculation may also rest on runs that weren't added for it."]}}